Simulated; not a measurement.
{"what": "The passage of one Sr atom through monolayer InSe with one Se vacancy in the upper face.", "series": ["Metals through monolayer InSe with one Se vacancy in the upper face (the metal changes)", "Sr through openings in monolayer InSe (the opening changes)", "Sr through sheets with one chalcogen vacancy in the upper face (the sheet changes)"], "method": "Plane-wave PAW DFT in our DFT code, with a smooth cutoff about 450 eV, Gaussian smearing of 0.01 eV, a dipole correction and a search for lower electronic states at each minimum and top. Structures, and every value that names no other method, are from r²SCAN+rVV10 on Γ alone, at its own lattice constant. The values of HSE06+rVV10, rev-vdW-DF2, RPBE are single points at those structures, and not their own minima or saddles. HSE06's rVV10 has our DFT code's own fitted damping. RPBE has no dispersion. Each value under energies includes the change that r²SCAN+rVV10 gave on a Γ-centred 3×3 k-mesh. The periodic cell is neutral, with one guest, and the sheet free-standing, with no substrate, metal film or field. Energies are static, with no zero-point or thermal terms, and with collinear spin and no spin–orbit coupling.", "search": "The learned potential PET-MAD-S 1.6 proposed the structures: it dropped the atom on up to ten spots of each face (or of one, where they're alike) and put it at 16 random places in the sheet, all within 2.9 Å of the defect's middle, and relaxed 6 ways through, of which 1 had its minima relaxed in DFT. The minima and tops given here were then relaxed in r²SCAN+rVV10, with every atom free and the cell fixed, the tops by a climbing elastic band. The atom was also dropped into the widest channel in r²SCAN+rVV10 itself. The path is the lowest over all those hops, which may be joined through copies by symmetry. Hops that looked far lower than the highest weren't climbed. No path was tried on which the atom stays behind in place of one of the sheet's, so a lower route may exist. The landings and the path were chosen on the coarser k-mesh. In choosing the deepest minimum, two more within 0.15 eV of the lowest were also compared on the finer one.", "lab_check": "The barriers are unchecked, as we found no measured one for a metal's passage through a known opening. Against related measurements, mostly on supported sheets or bulk crystals, r²SCAN+rVV10 missed two of our marks. Taking a top under the free atom's energy plus 0.3 eV as passable, it gave 4 of 5 reported outcomes (3 of them inferred with DFT's help), but not the only one that was blocked, Au at bilayer silica. For K on graphene it gave a binding 46% (0.46 eV) stronger, and a height just over 7% lower, than those on graphite, against marks of 25% and 7%. It met our marks on 6 bond lengths in graphene's holes (1.2% off on average; 4 are EXAFS fits of N-doped carbon powders) and on adatoms' sites and magnetism (5 of 6 right, but not Co's site).", "known_errors": "The search can miss a lower path or minimum. A second one, with other random starts and twice the effort, moved 5 of 58 random cases' barriers by over 0.1 eV: one down by 0.4 eV (53%), and four up by 8 to 14%. Another learned potential led DFT to a barrier over 0.1 eV lower in 2 of 27 (by 4 to 5%), and to such a deeper minimum in 1 of 28 (by 7% of its binding). Cells about twice as large moved 10 barriers by 0.05 eV on average (1.5% of their mean, but 45% of the smallest), and their binding energies by up to 7%, though the cases that depend most on the k-mesh weren't among them. In 4 cases VASP, on the same structures, differed by up to 0.02 eV in the barrier (at most 8%) and up to 0.13 eV in the binding energy (29% of that one).", "definitions": "A minimum counts if the guest has pulled none of the sheet's atoms from its place and lies within 3.7 Å of the defect's axis, or else only where no other was found. A landing is the lowest such one that an atom dropped from that side relaxed into, which can lie within the sheet, or at which the proposed paths stopped at over 3.2 Å from the middle on that side, if the way from there has the same top. A barrier is the path's top over that landing, so it leaves out the energy to get away again afterwards. The binding energy is the free atom's and the empty sheet's, less that of the deepest minimum that counts, which needn't lie on the path. A height is over the sheet's middle plane, as that lies about the atom. The solid metal is fcc Sr. An atom is out of its place if it has lost over half of its bonds or, except at a landing, if the guest has taken its site. Such exchanges weren't searched for, and can lie much deeper.", "empty_sheet": {"cell": "In32Se31", "unstrained_lattice_constant_A": 4.007, "faces_are_alike": false, "widest_straight_channel_radius_to_the_nuclei_A": 2.16, "cell_moment_muB": {"r²SCAN+rVV10": 0.0, "HSE06+rVV10": 0.0, "rev-vdW-DF2": 0.0, "RPBE": 0.0}, "highest_filled_and_lowest_empty_level_from_the_upper_vacuum_eV": {"r²SCAN+rVV10": [-5.92, -4.2], "HSE06+rVV10": [-6.11, -4.07]}, "about": "This is the lowest form that was found from starts near the plain cut. One whose atoms have hopped to other sites could be lower.", "largest_move_as_the_opening_relaxed_A": 0.35}, "free_atom_moment_muB": {"r²SCAN+rVV10": 0.0, "HSE06+rVV10": 0.0, "rev-vdW-DF2": 0.0, "RPBE": 0.0}, "outcome": "A trap lies on the path, out of which the atom has to climb about 1.6 eV in r²SCAN+rVV10, more than the barrier from above. In r²SCAN+rVV10 the opening holds the atom 1.9 eV more tightly than the perfect sheet does, so getting away costs more than passing.", "energies": {"barrier_from_above_eV": {"r²SCAN+rVV10": 1.13, "HSE06+rVV10": 1.02, "rev-vdW-DF2": 0.74, "RPBE": 1.01}, "barrier_from_below_eV": {"r²SCAN+rVV10": 1.34, "HSE06+rVV10": 1.27, "rev-vdW-DF2": 1.36, "RPBE": 1.68}, "binding_energy_eV": {"r²SCAN+rVV10": 3.33, "HSE06+rVV10": 3.08, "rev-vdW-DF2": 2.91, "RPBE": 2.37}, "top_over_the_free_atom_eV": {"r²SCAN+rVV10": -1.93, "HSE06+rVV10": -1.83, "rev-vdW-DF2": -1.77, "RPBE": -0.99}, "top_over_the_deepest_minimum_eV": {"r²SCAN+rVV10": 1.4, "HSE06+rVV10": 1.25, "rev-vdW-DF2": 1.14, "RPBE": 1.38}, "deepest_minimum_over_the_solid_metal_eV": {"r²SCAN+rVV10": -1.35}, "top_over_the_solid_metal_eV": {"r²SCAN+rVV10": 0.05}, "deepest_minimum_over_an_adatom_on_the_perfect_sheet_eV": {"r²SCAN+rVV10": -1.87, "HSE06+rVV10": -1.83, "rev-vdW-DF2": -1.29, "RPBE": -1.46}, "top_over_an_adatom_on_the_perfect_sheet_eV": {"r²SCAN+rVV10": -0.47, "HSE06+rVV10": -0.58, "rev-vdW-DF2": -0.15, "RPBE": -0.08}}, "landing_from_above": {"nearest_neighbours_A": {"Se": [2.97, 2.97], "In": [3.31, 3.32]}, "guest_hirshfeld_moment_muB": 0.0, "guest_bader_charge_e": 1.48, "largest_move_of_a_sheet_atom_A": 0.51, "cell_moment_muB": {"r²SCAN+rVV10": 0.0, "HSE06+rVV10": 0.0, "rev-vdW-DF2": 0.0, "RPBE": 0.0}, "highest_filled_and_lowest_empty_level_from_the_upper_vacuum_eV": {"r²SCAN+rVV10": [-4.3, -3.33], "HSE06+rVV10": [-4.47, -3.29]}}, "deepest_minimum": {"nearest_neighbours_A": {"Se": [2.87, 2.9, 2.91]}, "guest_hirshfeld_moment_muB": 0.0, "guest_bader_charge_e": 1.53, "largest_move_of_a_sheet_atom_A": 0.6, "cell_moment_muB": {"r²SCAN+rVV10": 0.0, "HSE06+rVV10": 0.0, "rev-vdW-DF2": 0.0, "RPBE": 0.0}, "highest_filled_and_lowest_empty_level_from_the_upper_vacuum_eV": {"r²SCAN+rVV10": [-5.07, -4.18], "HSE06+rVV10": [-5.22, -4.15]}}, "top_of_the_path": {"nearest_neighbours_A": {"Se": [3.02, 3.1, 3.12], "In": [3.07, 3.15, 3.16, 3.22, 3.22]}, "guest_hirshfeld_moment_muB": 0.0, "guest_bader_charge_e": 1.37, "sheet_bonds_opened": ["In–Se from 2.65 to 3.44 Å", "In–In from 2.83 to 4.13 Å", "In–Se from 2.65 to 3.98 Å"], "largest_move_of_a_sheet_atom_A": 2.24, "cell_moment_muB": {"r²SCAN+rVV10": 0.0, "HSE06+rVV10": 0.0, "rev-vdW-DF2": 0.0, "RPBE": 0.0}, "highest_filled_and_lowest_empty_level_from_the_upper_vacuum_eV": {"r²SCAN+rVV10": [-5.44, -3.89], "HSE06+rVV10": [-5.61, -3.79]}, "energy_of_bending_the_sheet_alone_eV": 4.27}, "lower_minimum_with_an_atom_of_the_sheet_out_of_its_place": {"under_the_deepest_that_counts_eV": 0.2, "from_the_axis_A": 1.76, "nearest_neighbours_A": {"Se": [2.92, 2.96], "In": [3.43, 3.55]}, "sheet_bonds_opened": ["In–In from 2.83 to 7.57 Å", "In–Se from 2.68 to 6.80 Å"]}, "structures": {"about": "Cartesian positions in Å, from r²SCAN+rVV10, of the guest and of 24 of the sheet's atoms about its way.", "cell": [[16.03, 0.0, 0.0], [-8.015, 13.882, 0.0], [0.0, 0.0, 19.0]], "empty": ["In -1.70 0.98 1.35", "In -1.94 1.12 -1.46", "Se 0.00 0.00 -2.88", "Se -1.94 3.34 2.62", "Se -2.00 3.47 -2.66", "In 0.00 -1.97 1.35", "In 0.00 -2.24 -1.46", "Se 1.92 -3.35 2.62", "Se 2.01 -3.47 -2.66", "In 1.70 0.98 1.35", "In 1.94 1.12 -1.46", "Se 3.86 0.01 2.62", "Se 4.01 0.00 -2.66", "Se 1.94 3.34 2.62", "Se 2.00 3.47 -2.66", "In 4.00 -2.31 1.38", "In 4.02 -2.32 -1.40", "Se -3.86 0.01 2.62", "Se -4.01 0.00 -2.66", "In -1.97 -5.74 1.42", "In -4.00 -2.31 1.38", "In -4.02 -2.32 -1.40", "Se -1.92 -3.35 2.62", "Se -2.01 -3.47 -2.66"], "landing_from_above": ["Sr -1.19 -0.70 3.72", "In -1.59 1.46 1.22", "In -2.05 1.21 -1.53", "Se -0.08 -0.05 -2.79", "Se -2.06 3.61 2.73", "Se -2.00 3.56 -2.78", "In 0.46 -2.11 1.21", "In 0.03 -2.40 -1.54", "Se 2.09 -3.58 2.73", "Se 2.09 -3.52 -2.79", "In 1.31 0.77 1.47", "In 1.82 1.05 -1.29", "Se 3.80 -0.01 2.67", "Se 3.93 -0.01 -2.54", "Se 1.90 3.30 2.67", "Se 1.96 3.41 -2.54", "In 4.05 -2.32 1.46", "In 3.98 -2.35 -1.34", "Se -3.77 0.11 2.49", "Se -4.08 0.01 -2.78", "In -1.97 -5.83 1.37", "In -3.91 -2.26 1.25", "In -3.97 -2.30 -1.53", "Se -1.79 -3.33 2.48", "Se -2.03 -3.54 -2.79"], "deepest_minimum": ["Sr -1.92 -1.16 -4.25", "In -1.93 0.70 1.63", "In -2.04 1.33 -1.20", "Se 0.04 0.15 -2.61", "Se -1.98 3.26 2.58", "Se -2.04 3.50 -2.80", "In 0.06 -1.42 1.59", "In 0.11 -2.14 -1.11", "Se 1.91 -3.30 2.64", "Se 1.95 -3.38 -2.60", "In 1.97 0.77 1.42", "In 2.29 1.33 -1.37", "Se 4.17 -0.02 2.71", "Se 4.08 -0.04 -2.84", "Se 1.98 3.25 2.53", "Se 2.03 3.54 -2.88", "In 4.01 -2.31 1.42", "In 4.03 -2.26 -1.39", "Se -4.20 -0.04 2.84", "Se -4.04 -0.02 -2.62", "In -2.01 -5.70 1.51", "In -4.04 -2.35 1.61", "In -4.10 -2.31 -1.19", "Se -1.91 -3.36 2.66", "Se -1.97 -3.42 -2.42"], "top_of_the_path": ["Sr -1.70 -1.36 -0.24", "In -1.45 1.39 1.41", "In -1.89 1.54 -1.48", "Se -0.09 -0.06 -2.55", "Se -1.97 3.57 2.74", "Se -2.02 3.68 -2.92", "In 0.01 -1.76 3.58", "In 1.21 -2.34 -0.32", "Se 2.05 -3.56 2.55", "Se 2.04 -3.52 -2.61", "In 1.63 1.12 1.31", "In 1.93 1.16 -1.48", "Se 3.76 0.02 2.59", "Se 3.99 0.00 -2.73", "Se 1.93 3.46 2.61", "Se 1.97 3.50 -2.75", "In 4.02 -2.29 1.36", "In 4.12 -2.32 -1.50", "Se -3.72 -0.02 2.28", "Se -3.92 -0.04 -2.47", "In -1.98 -5.91 1.30", "In -4.29 -2.47 1.33", "In -4.30 -2.55 -1.55", "Se -1.92 -3.38 2.11", "Se -2.00 -3.43 -2.42"]}, "run_times": ["relaxation with r²SCAN+rVV10 in our DFT code (4 atoms): 9 s on 8 vCPUs (AMD EPYC).", "starting structures, relaxed by the learned potential PET-MAD-S 1.6 (63 atoms): 28 s on 4 vCPUs (AMD EPYC).", "r²SCAN+rVV10 relaxations in our DFT code, with searches for lower electronic states, 25 runs (63 to 64 atoms): 47 to 407 s each on 16 vCPUs (AMD EPYC, Intel Xeon, Intel Xeon 6975P-C).", "a search for resting places and paths, by the learned potential PET-MAD-S 1.6 (64 atoms): 918 s on 8 vCPUs (AMD EPYC).", "r²SCAN+rVV10 climbing elastic band in our DFT code, with a search for lower electronic states at its top, 4 runs (64 atoms): 323 to 764 s each on 16 vCPUs (AMD EPYC, Intel Xeon).", "single points in our DFT code, with searches for lower electronic states, by r²SCAN+rVV10, rev-vdW-DF2, RPBE, 7 runs (1 to 64 atoms): 79 to 709 s each on 16 vCPUs (AMD EPYC, Intel Xeon, Intel Xeon 6975P-C).", "HSE06+rVV10 single point in our DFT code, started from r²SCAN+rVV10's, with searches for lower electronic states, 4 runs (64 atoms): 24 to 35 s each on one H100.", "single points in our DFT code, with searches for lower electronic states, by r²SCAN+rVV10 (63 atoms): 281 s on 16 vCPUs (AMD EPYC).", "HSE06+rVV10 single point in our DFT code, started from r²SCAN+rVV10's, with searches for lower electronic states, 2 runs (1 to 63 atoms): 13 to 25 s each on one H200.", "r²SCAN+rVV10 relaxation of the solid metal in our DFT code (1 atoms): 110 s on 8 vCPUs (AMD EPYC)."]}